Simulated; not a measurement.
{"formula": "CaGeO3", "space_group": "I4_1/a", "property": "point defect", "of": {"defect": "Ho on Ca's site", "site": ["Ca", "8c", 0, 0, 0]}, "method": {"name": "HSE06 supercell at one k-point, with the atoms held where r²SCAN left them after a search in PBEsol, and corrected for its size, with the 4f electrons of Ho held in the core, as many as Ho³⁺ has", "program": "VASP 6.6.1, with our DFT code for the band gap and the permittivities, and pydefect 0.10.1 for the correction", "known_error": "This sort of defect wasn't checked systematically, but donors' levels deeper than 0.1 eV were 0.3 eV from measured ones on average, and anion vacancies' 0.5 eV; any level at which the 4f shell of Ho gains or loses an electron is missing, and so is any charge that needs one."}, "notes": ["This Ho has its usual valence at a charge of +1, so at −1 the last electrons may be trapped on the host's atoms beside it. Only the nearest neighbours are listed, so longer bonds may be left out.", "The remaining notes are on the crystal's structure and ground state.", "The measured crystal that matches it was made under high pressure, and may be only metastable at normal pressure.", "The gap in r²SCAN is typically 20 to 30% too narrow, by our tests."], "caution": "Some of these results are doubtful; see the notes after them.", "structure": {"origin_choice": 2, "cell": {"a": 12.519, "c": 12.363}, "sites": [["Ca", "8c", 0, 0, 0], ["Ca", "8e", 0, 0.25, 0.373], ["Ca", "16f", 0.1244, 0.0034, 0.2473], ["Ge", "4a", 0, 0.25, 0.125], ["Ge", "4b", 0, 0.25, 0.625], ["Ge", "8d", 0, 0, 0.5], ["Ge", "16f", 0.1266, 0.0148, 0.7429], ["O", "16f", 0.0305, 0.0666, 0.8292], ["O", "16f", 0.0406, 0.1468, 0.5346], ["O", "16f", 0.0423, 0.4569, 0.3606], ["O", "16f", 0.0677, 0.3332, 0.0331], ["O", "16f", 0.1391, 0.4739, 0.5563], ["O", "16f", 0.1717, 0.0384, 0.0503]], "relaxed_in": "r²SCAN", "starting_structure": "a measured one from the Crystallography Open Database"}, "values": {"host_band_gap_eV": 4.58, "stable_charges": null, "transition_levels": [{"charges": "+1/-1", "above_valence_band_eV": null, "below_conduction_band_eV": null}]}, "ground_state": {"method": "r²SCAN", "program": "our DFT code", "energy_above_hull_meV_per_atom": 0, "magnetic_order": "none"}, "notes_on_the_results": {"notes": ["Charges from +1 to −1 were calculated, in a supercell of 80 atoms whose images lie 10.8 Å apart. There, at one mean-value k-point, away from Γ, VASP relaxed 13 defect structures with PBEsol, and then, with r²SCAN, the best at each charge that the defect held. A relaxation stops, often at its first step in the second functional, once it is predicted to gain under 4 meV more in the first or 8 meV in the second, and that gain is counted. One that runs out of steps may have up to 50 meV left. The size correction (after Kumagai and Oba) uses a static permittivity of 10.0 to 10.4 by axis. Of three sites it is on the one that is lowest at a charge of +1, by 0.24 and 0.30 eV in PBEsol. Its other charges were started only there, and on another site its levels may differ.", "VASP then ran HSE06 on three of the defect's structures and on the perfect cell, with the atoms held. Those are the states that were stable in r²SCAN or might become so, and the hybrid hasn't tested any other charge. The valence-band top is the perfect cell's highest level, moved by r²SCAN's step from its k-point to the true top, and the gap of 4.6 eV is HSE06's by our DFT code.", "The study in r²SCAN has these doubts. At a charge of −1, but for the move of the conduction-band bottom to HSE06's, electrons are bound hardly more deeply than in the perfect crystal, if at all, and may lie on the host. So that charge isn't counted. Whether a charge more negative than +1 is stable isn't known, since that turns on an energy that this method can't give. The hybrid ran only on its structures, so a level beside a charge of −1 isn't settled here either.", "As the Fermi level rises through the gap, the defect's charge seems to go from +1 to −1. (+1/−1) isn't settled, and came out 4.32 eV above the valence-band top and 0.25 eV below the conduction-band bottom. It takes more than one electron at once (negative U), and there the charge 0 lies 0.20 eV higher by a hydrogen-like estimate.", "Counting from the valence-band top, the study from r²SCAN's energies, in the same gap, has (+1/−1) at 4.29 eV. Not all of that study's levels are settled.", "At a charge of +1, it has 6 O at 2.23 Å, where Ca had 6 O at 2.29 Å. At a charge of −1, it has 6 O at 2.20 to 2.23 Å, where Ca had 6 O at 2.29 Å.", "The 4f electrons of Ho are held in the core, so any band edge, level or trapping that they would bring is left out. At a charge of −1 the extra electrons spread widely from each of the search's usual starting structures that settled in PBEsol, whose conduction band lies too low. So four distorted starting structures were relaxed again at a k-point where that band lies 0.61 eV higher. The lowest structure that kept those electrons localised was relaxed in r²SCAN at the usual k-point, and kept them there too.", "HSE06 often makes so wide a gap too narrow, by a few tenths of an eV or, in the widest, by over 2 eV, so levels may lie further from one edge or both than is given, and one just inside the true gap may be missed."]}, "run_times": {"this_property": ["Our DFT code, r²SCAN single point (80 atoms, 16 k-points): 16 s on 16 vCPUs (AMD EPYC).", "Our DFT code, HSE06 single point (80 atoms, 4 k-points): 3.2 min on 32 vCPUs (AMD EPYC).", "Our DFT code, r²SCAN single point with band energies (80 atoms, 3×3×3 k-mesh, bands at 4 k-points): 24 s on 16 vCPUs (AMD EPYC).", "Our DFT code, r²SCAN DFPT Γ-point phonons, permittivity and Born charges with their ground state (80 atoms, 16 k-points, further k-points of its own for the field's response): 5.7 min on 16 vCPUs (AMD EPYC).", "pydefect, finite-size charge corrections, 19 runs: 2 to 3 s each on 4 vCPUs, summing to 39 s.", "Its runs, timed or not, include those on the perfect crystal, and the semilocal search for the defect's structures."]}}